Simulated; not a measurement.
{"formula": "Hf6Pd7Al16", "space_group": "Fm-3m", "property": "Raman spectrum", "method": {"name": "harmonic modes at Γ, from force constants by perturbation theory in r²SCAN", "program": "The DFT code, with our own scripts for the modes and their symmetries", "known_error": "In our tests on 8 metals, half of 23 measured Raman lines were met within 2.1%, but three were 13 to 15% off."}, "notes": ["The lines' areas aren't calculated.", "The k-points can move a metal's low modes far: in our tests a denser mesh raised one by half in one metal, and made a large imaginary one real in another.", "The values leave out spin–orbit coupling."], "caution": "Some of these results are doubtful; see the notes after them.", "values": {"lines_allowed_by_symmetry": 11, "strongest_line_cm-1": null, "strongest_line_percent_of_area": null, "strongest_line_efficiency_1e-9_per_cm_per_sr": null, "total_efficiency_1e-9_per_cm_per_sr": null, "lines": [{"frequency_cm-1": 63, "symmetry": "Eg", "kinetic_energy_and_motion": "Hf 100%"}, {"frequency_cm-1": 112, "symmetry": "T2g", "kinetic_energy_and_motion": "Hf 90%"}, {"frequency_cm-1": 120, "symmetry": "A1g", "kinetic_energy_and_motion": "Hf 100%"}, {"frequency_cm-1": 244, "symmetry": "T2g", "kinetic_energy_and_motion": "Al 97%"}, {"frequency_cm-1": 248, "symmetry": "Eg", "kinetic_energy_and_motion": "Al 100%"}, {"frequency_cm-1": 270, "symmetry": "T2g", "kinetic_energy_and_motion": "Al 94%"}, {"frequency_cm-1": 275, "symmetry": "T2g", "kinetic_energy_and_motion": "Al 100%"}, {"frequency_cm-1": 278, "symmetry": "A1g", "kinetic_energy_and_motion": "Al 100%"}, {"frequency_cm-1": 375, "symmetry": "A1g", "kinetic_energy_and_motion": "Al 100%"}, {"frequency_cm-1": 386, "symmetry": "T2g", "kinetic_energy_and_motion": "Al 100%"}, {"frequency_cm-1": 387, "symmetry": "Eg", "kinetic_energy_and_motion": "Al 100%"}], "optical_modes_by_where_symmetry_allows_them": {"Raman": "3A1g + 3Eg + 5T2g", "infrared": "9T1u", "neither Raman nor infrared": "3A2u + 3Eu + 3T1g + 5T2u"}}, "structure": {"cell": {"a": 12.313}, "sites": [["Hf", "24e", 0.3171, 0, 0], ["Pd", "4a", 0, 0, 0], ["Pd", "24d", 0, 0.25, 0.25], ["Al", "32f", 0.1202, 0.1202, 0.1202], ["Al", "32f", 0.3341, 0.3341, 0.3341]], "relaxed_in": "r²SCAN", "starting_structure": "a calculated one from the Materials Project"}, "ground_state": {"method": "r²SCAN", "program": "dft", "energy_above_hull_meV_per_atom": 0, "magnetic_order": "none"}, "notes_on_the_results": {"notes": ["In r²SCAN the crystal has no gap, so any laser would be in resonance.", "A separate calculation of its harmonic spectrum, by frozen waves, found no imaginary mode at its own wavevectors."]}, "run_times": {"this_property": ["r²SCAN DFPT Γ-point phonons with their ground state (29 atoms, 6×6×6 k-mesh): 73 min on 16 vCPUs (AMD EPYC)."]}}